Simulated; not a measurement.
{"material": "amorphous SiO₂/largely crystalline HfO₂ with an oxide layer of 75% La and 25% Al", "family": "dipole layers between amorphous silica and largely crystalline hafnia", "design": {"dopant": "La", "codopant": "Al", "share": 25}, "added_cations_1e14_per_cm2": {"Al": 1.81, "La": 5.44}, "method": "Learned potentials made this structure. NEP89 quenched the two films, and PET-MAD relaxed them, and then, with every mass set to 25 u, melted the middle of the stack at 5000 K, held it at 3200 K for 4.5 ps, cooled it to 1400 K in 9 ps and then to 100 K, and relaxed it. r²SCAN at 500 eV (PAW, Γ point, dipole correction) then relaxed it for up to 12 steps, towards 0.12 eV/Å. Atoms tagged 0 stayed where the potentials put them, and those tagged 2 moved as one body. The undoped stacks' and crystalline oxides' values were calculated beforehand in the DFT code, with the same PAW files. A threshold shift is the vacuum step of a blank, which is the same stack with a layer of HfO₂, less this stack's.", "check_against_measurements": "This method missed its check: for six elements, differences between mean shifts were 0.32 V off, where 0.25 was allowed and predicting no change gives 0.44. That supports a large change's direction, and not its size. The other quantities are unchecked. Measured with Al alone, in other stacks: +40 mV for each 10¹⁴/cm² (Suarez-Segovia et al., IEEE Electron Device Letters), and +0.12 V for 0.56 nm of its oxide (Zheng et al., IEEE Transactions on Electron Devices, 2022).", "limits": "There is no silicon channel, gate metal or fixed charge, and the layer was put at the interface by hand. The potentials have no explicit long-range electrostatics. PET-MAD's energies favour large dipoles more than r²SCAN's do, so it probably exaggerates differences between layers. The slab's free faces can set its gap. The melt's height is fixed by an assumed volume for each oxide, which the added thickness mostly repeats.", "note": "This is one small glass. Its step scatters from glass to glass by 0.6 to 1.2 V, depending on the layer, so only the mean of many is a prediction. A state's shares are as the DFT code divides it among the atoms, and another division would give other shares.", "zero_of_the_shifts": "The blank only adds HfO₂ to HfO₂, which should shift nothing, yet its vacuum step lies 0.26 ± 0.05 V from that of the stack with no layer, for an unknown cause. So the zero of these shifts is unsure by about that much, and those from the blank were mostly more negative than the measured ones.", "threshold_shift_of_all_cells_V": {"mean": -0.486, "standard_error": 0.073, "cells": 128, "mean_from_the_stack_with_no_layer": -0.221}, "r2SCAN": {"vacuum_step_hafnia_less_silica_eV": -1.722, "slab_gap_eV": 3.957, "highest_filled_state_shares": {"O": 0.95, "Si": 0.02, "Hf": 0.0, "La": 0.03, "Al": 0.0}, "lowest_empty_state_shares": {"O": 0.4, "Si": 0.0, "Hf": 0.59, "La": 0.0, "Al": 0.0}, "threshold_shift_V": -0.282, "largest_force_left_eV_per_angstrom": 0.117, "dopants": {"Al": {"effective_coordination_number": 4.33, "oxygen_bond_angstrom": 1.803, "share_of_its_oxygens_on_Si": 0.62, "share_of_its_oxygens_on_Hf": 0.38}, "La": {"effective_coordination_number": 5.48, "oxygen_bond_angstrom": 2.447, "share_of_its_oxygens_on_Si": 0.62, "share_of_its_oxygens_on_Hf": 0.38}}, "Si_O_Si_bridges": 41, "oxygens_on_one_Si": 16, "O_O_bonds": 0}, "structure_from_the_learned_potentials": {"cell_angstrom": [10.5, 10.5, 30.0], "elements": "O O Si O Si Si Si O O O O Si O O O O O O O Si O Si O Si O Si Si O O Si O Si O O O O O Si O O Si O Si Si O O Si O O O O Si Si O O O Si O Si O O O O O O O O Si O Si Si O Hf O O Hf O Hf O O Hf O Hf O O O O O Hf Hf O O Hf O O O O Hf O O Hf O O O O O O O Hf Hf O O O O Hf O Hf O Hf Hf O O Hf Hf Hf O O Hf O O Hf O Hf O O O O Hf O Hf O O O O O O La La La Al O O O La O La O La O O O Al O O", "tags": "01110001101101101001010101101101101111000100010111111011000110001001110122111111122221211221121121211211112212212122222112221121222221112211212111111111111111111111", "positions_angstrom": [[1.367, 3.552, 9.275], [3.234, 2.983, 13.695], [6.806, 4.95, 9.81], [5.764, 4.291, 13.405], [2.68, 0.043, 7.48], [1.785, 3.06, 7.779], [7.221, 2.867, 6.164], [1.42, 7.557, 14.044], [1.069, 9.507, 12.276], [1.906, 1.447, 7.712], [6.793, 9.349, 11.873], [0.466, 6.224, 13.788], [5.672, 4.278, 8.867], [10.004, 6.523, 12.544], [5.595, 6.877, 13.191], [3.459, 10.0, 8.826], [3.664, 5.151, 12.185], [0.466, 3.497, 6.854], [2.461, 7.602, 8.805], [3.201, 2.776, 17.796], [6.526, 1.433, 5.762], [8.749, 4.999, 15.718], [8.234, 2.994, 7.516], [7.656, 10.162, 10.79], [9.153, 5.465, 6.786], [6.244, 4.443, 15.01], [9.109, 2.4, 14.218], [6.089, 9.77, 6.996], [9.743, 2.958, 10.67], [5.592, 7.18, 14.835], [8.081, 5.749, 9.104], [0.826, 9.096, 13.869], [0.919, 1.073, 10.653], [5.876, 3.805, 6.377], [6.929, 8.072, 15.124], [9.982, 6.132, 15.12], [5.351, 5.764, 15.606], [0.82, 2.712, 10.581], [10.291, 7.312, 8.099], [7.688, 7.738, 7.574], [4.943, 3.433, 7.687], [9.225, 9.819, 11.246], [8.811, 6.591, 7.907], [9.366, 3.856, 6.634], [3.839, 0.305, 6.332], [3.781, 8.538, 10.955], [5.399, 0.698, 6.729], [6.03, 5.802, 10.991], [8.35, 2.91, 12.899], [5.408, 3.023, 15.622], [10.481, 1.614, 13.958], [2.547, 4.12, 12.851], [8.3, 2.67, 11.307], [5.242, 8.067, 8.786], [7.354, 3.755, 10.68], [1.496, 4.997, 13.723], [3.756, 8.474, 9.358], [8.5, 3.417, 5.244], [6.584, 8.789, 8.164], [4.34, 8.18, 14.941], [1.677, 3.389, 11.726], [1.533, 9.385, 7.183], [3.312, 3.668, 7.477], [7.314, 9.8, 9.213], [8.19, 1.431, 15.139], [0.505, 9.265, 9.576], [5.182, 1.82, 7.919], [0.314, 10.086, 10.934], [7.624, 1.264, 10.92], [5.243, 5.452, 12.393], [1.046, 8.33, 8.362], [9.818, 9.076, 14.454], [8.409, 9.631, 23.222], [4.911, 0.566, 24.749], [10.14, 4.231, 19.123], [1.357, 0.013, 19.385], [8.427, 9.373, 21.068], [5.075, 5.442, 19.42], [8.328, 1.616, 20.529], [4.923, 9.356, 21.036], [10.189, 2.8, 20.519], [10.156, 5.499, 22.94], [1.404, 4.38, 23.226], [3.159, 0.243, 22.937], [3.157, 5.49, 22.931], [6.722, 9.49, 19.183], [10.159, 0.248, 22.929], [4.976, 6.828, 20.93], [1.304, 5.654, 18.971], [6.658, 6.966, 24.322], [1.406, 0.565, 24.75], [1.399, 9.329, 21.102], [4.943, 0.046, 19.203], [1.404, 3.007, 24.7], [1.431, 6.836, 20.652], [2.842, 2.254, 16.335], [4.903, 3.008, 24.704], [8.436, 5.436, 19.33], [3.156, 2.964, 22.744], [3.178, 1.462, 18.837], [6.67, 2.716, 20.619], [8.406, 5.819, 24.756], [1.435, 1.55, 20.813], [1.458, 4.088, 21.1], [1.386, 6.795, 17.347], [1.294, 9.989, 17.401], [10.157, 8.222, 22.743], [6.657, 8.22, 22.739], [6.695, 8.04, 20.644], [10.158, 6.969, 24.328], [4.908, 5.817, 24.745], [3.362, 6.374, 19.032], [10.159, 2.972, 22.742], [6.515, 1.516, 18.296], [3.158, 6.964, 24.318], [3.158, 8.216, 22.735], [10.159, 1.715, 24.324], [6.659, 0.247, 22.932], [6.659, 1.713, 24.327], [3.011, 2.769, 20.669], [8.392, 4.107, 21.058], [8.409, 0.565, 24.75], [1.408, 9.63, 23.221], [3.158, 1.713, 24.328], [10.122, 7.961, 20.72], [4.828, 4.14, 20.968], [8.407, 8.26, 24.695], [3.214, 7.89, 20.666], [4.907, 8.258, 24.693], [8.41, 3.007, 24.697], [4.907, 4.376, 23.225], [6.659, 5.495, 22.934], [8.408, 4.382, 23.227], [6.802, 4.035, 19.013], [8.685, 10.096, 17.195], [8.37, 6.812, 20.899], [1.41, 8.259, 24.694], [4.909, 9.63, 23.221], [4.964, 1.616, 20.629], [8.513, 0.062, 19.151], [1.41, 5.818, 24.751], [10.275, 1.374, 18.898], [6.653, 2.968, 22.746], [2.25, 3.733, 18.708], [10.147, 9.31, 19.233], [7.306, 4.007, 16.326], [0.194, 1.017, 16.112], [2.978, 8.577, 16.767], [9.825, 7.882, 16.901], [4.024, 2.132, 14.927], [6.653, 6.623, 19.036], [3.154, 9.302, 19.208], [8.746, 5.757, 17.187], [6.606, 10.447, 15.868], [7.643, 5.402, 14.537], [8.168, 7.716, 13.03], [4.595, 3.63, 18.012], [3.912, 9.468, 12.965], [9.563, 3.626, 15.265], [9.998, 6.757, 19.065], [1.904, 9.942, 14.722], [6.249, 3.093, 17.442], [4.706, 0.599, 14.421], [4.78, 10.031, 17.278]]}, "structure_after_r2SCAN": {"cell_angstrom": [10.5, 10.5, 30.0], "elements": "O O Si O Si Si Si O O O O Si O O O O O O O Si O Si O Si O Si Si O O Si O Si O O O O O Si O O Si O Si Si O O Si O O O O Si Si O O O Si O Si O O O O O O O O Si O Si Si O Hf O O Hf O Hf O O Hf O Hf O O O O O Hf Hf O O Hf O O O O Hf O O Hf O O O O O O O Hf Hf O O O O Hf O Hf O Hf Hf O O Hf Hf Hf O O Hf O O Hf O Hf O O O O Hf O Hf O O O O O O La La La Al O O O La O La O La O O O Al O O", "tags": "01110001101101101001010101101101101111000100010111111011000110001001110122111111122221211221121121211211112212212122222112221121222221112211212111111111111111111111", "positions_angstrom": [[1.367, 3.552, 9.275], [3.418, 3.039, 13.462], [6.788, 4.995, 9.786], [5.85, 4.481, 13.277], [2.68, 0.043, 7.48], [1.785, 3.06, 7.779], [7.221, 2.867, 6.164], [1.709, 7.677, 14.016], [1.168, 9.552, 12.159], [1.906, 1.447, 7.712], [6.836, 9.462, 11.884], [0.746, 6.364, 13.701], [5.672, 4.278, 8.867], [10.372, 6.685, 12.393], [5.701, 7.053, 13.083], [3.459, 10.0, 8.826], [3.72, 5.292, 12.071], [0.466, 3.497, 6.854], [2.461, 7.602, 8.805], [3.411, 2.96, 17.579], [6.526, 1.433, 5.762], [8.927, 5.161, 15.522], [8.234, 2.994, 7.516], [7.687, 10.24, 10.757], [9.153, 5.465, 6.786], [6.422, 4.611, 14.839], [9.248, 2.54, 14.11], [6.089, 9.77, 6.996], [9.722, 3.026, 10.671], [5.903, 7.347, 14.713], [8.081, 5.749, 9.104], [1.133, 9.212, 13.754], [0.928, 1.151, 10.613], [5.876, 3.805, 6.377], [7.31, 8.147, 14.955], [10.12, 6.329, 14.914], [5.595, 5.956, 15.498], [0.804, 2.785, 10.601], [10.291, 7.312, 8.099], [7.688, 7.738, 7.574], [4.943, 3.433, 7.687], [9.256, 9.92, 11.223], [8.811, 6.591, 7.907], [9.366, 3.856, 6.634], [3.839, 0.305, 6.332], [3.824, 8.522, 10.944], [5.399, 0.698, 6.729], [6.034, 5.956, 10.872], [8.297, 2.931, 12.878], [5.59, 3.218, 15.465], [10.603, 1.774, 13.728], [2.65, 4.221, 12.754], [8.271, 2.735, 11.281], [5.242, 8.067, 8.786], [7.313, 3.85, 10.73], [1.723, 5.096, 13.76], [3.756, 8.474, 9.358], [8.5, 3.417, 5.244], [6.584, 8.789, 8.164], [4.798, 8.492, 14.918], [1.632, 3.551, 11.716], [1.533, 9.385, 7.183], [3.312, 3.668, 7.477], [7.314, 9.8, 9.213], [8.45, 1.58, 15.137], [0.505, 9.265, 9.576], [5.182, 1.82, 7.919], [0.359, 10.154, 10.892], [7.595, 1.341, 10.835], [5.288, 5.637, 12.291], [1.046, 8.33, 8.362], [10.143, 9.238, 14.401], [8.636, 9.812, 22.994], [5.138, 0.748, 24.521], [10.358, 4.41, 18.911], [1.584, 0.189, 19.17], [8.648, 9.562, 20.849], [5.301, 5.647, 19.193], [8.558, 1.814, 20.328], [5.14, 9.54, 20.826], [10.415, 2.976, 20.291], [10.383, 5.68, 22.713], [1.631, 4.561, 22.998], [3.386, 0.424, 22.71], [3.384, 5.672, 22.703], [6.932, 9.687, 18.977], [10.386, 0.43, 22.702], [5.204, 7.014, 20.709], [1.525, 5.836, 18.735], [6.886, 7.148, 24.095], [1.634, 0.746, 24.523], [1.635, 9.514, 20.887], [5.162, 0.252, 19.012], [1.631, 3.189, 24.472], [1.662, 7.025, 20.422], [3.064, 2.42, 16.121], [5.13, 3.19, 24.476], [8.657, 5.62, 19.122], [3.383, 3.146, 22.516], [3.394, 1.656, 18.626], [6.888, 2.904, 20.371], [8.633, 6.0, 24.529], [1.67, 1.741, 20.592], [1.689, 4.282, 20.875], [1.596, 6.95, 17.117], [1.498, 10.12, 17.2], [10.384, 8.403, 22.516], [6.884, 8.401, 22.512], [6.917, 8.227, 20.418], [10.385, 7.15, 24.1], [5.135, 5.999, 24.518], [3.59, 6.576, 18.796], [10.386, 3.154, 22.515], [6.732, 1.735, 18.168], [3.386, 7.145, 24.091], [3.385, 8.398, 22.507], [10.386, 1.897, 24.096], [6.886, 0.429, 22.704], [6.886, 1.895, 24.1], [3.241, 2.967, 20.442], [8.603, 4.3, 20.835], [8.636, 0.747, 24.522], [1.635, 9.812, 22.994], [3.385, 1.895, 24.1], [10.356, 8.13, 20.501], [5.056, 4.34, 20.745], [8.634, 8.442, 24.468], [3.44, 8.069, 20.443], [5.134, 8.44, 24.465], [8.637, 3.188, 24.47], [5.134, 4.557, 22.997], [6.886, 5.676, 22.706], [8.635, 4.564, 23.0], [7.022, 4.244, 18.783], [8.881, 10.216, 17.036], [8.588, 7.007, 20.689], [1.637, 8.44, 24.466], [5.136, 9.811, 22.994], [5.171, 1.817, 20.438], [8.744, 0.242, 18.966], [1.637, 5.999, 24.524], [10.498, 1.547, 18.692], [6.88, 3.15, 22.519], [2.437, 3.914, 18.461], [10.378, 9.489, 19.04], [7.518, 4.173, 16.116], [0.425, 1.134, 15.87], [3.198, 8.729, 16.576], [10.008, 8.068, 16.707], [4.258, 2.285, 14.728], [6.877, 6.834, 18.812], [3.379, 9.488, 18.996], [8.937, 5.913, 16.991], [6.811, 10.537, 15.709], [7.825, 5.544, 14.31], [8.492, 7.764, 12.907], [4.802, 3.803, 17.833], [4.375, 9.616, 12.792], [9.763, 3.816, 15.049], [10.222, 6.926, 18.862], [2.229, 10.108, 14.52], [6.457, 3.276, 17.246], [5.048, 0.814, 14.227], [4.971, 10.306, 17.093]]}, "run_times": ["melt and quench of 2 cells with the learned potential PET-MAD, 64 runs (164 atoms): 2,437 to 4,564 s each on 4 vCPUs (AMD EPYC, Intel Xeon).", "r²SCAN relaxation, 128 runs (164 atoms): 139 to 1,220 s each on 16 vCPUs (AMD EPYC, Intel Xeon).", "HSE06 single point, 4 runs (164 atoms): 522 to 1,167 s each on 16 vCPUs (AMD EPYC, Intel Xeon)."]}